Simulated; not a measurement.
{"formula": "K2CuFeCl6", "space_group": "Fm-3m", "property": "magnetic ordering temperature, exchange couplings and magnons", "method": {"name": "r²SCAN+U (U = 2.5 eV on Fe) fit to collinear orders' energies, with a classical Monte Carlo", "program": "The DFT code and UppASD 6.0.2", "known_error": "On oxides and fluorides with a U it was mostly too low, and came within a quarter of the measured ordering temperature for 7 of 9 in our first test but only 1 of 11 in a second, where it gave 0.1 to 2 times the measured one, and it was far too high for a ferromagnetic iodide."}, "notes": ["The couplings are from the energies of collinear orders, with the relaxed crystal held. 8 runs were made, in cells of up to 40 atoms. The k-meshes have 18 to 49 points. The order's distortion, which is averaged out of the structure, is left out of these runs too. It lowers the calculated order, so the model can understate that order's stability and its ordering temperature.", "The Curie–Weiss temperature is much rougher than an ordering temperature, and can have the wrong sign where couplings compete.", "A coupling's neighbours are the number of such pairs that an atom of its first site has, on average.", "With the same couplings, quantum spins S would have mean-field and Curie–Weiss temperatures (S + 1)/S times as large as these classical ones.", "With a U the couplings and magnons may still be too strong. Classical spins order too low, which can hide that in the temperature.", "The remaining notes are on the crystal's structure and ground state.", "r²SCAN binds monovalent Cu in halides too weakly against divalent Cu and the metal, by 0.3 to 0.5 eV for each Cu atom in our tests against measurement. So it makes the real CuCl, CuBr and CuI unstable, and halides with less Cu too stable.", "In our tests on five chlorides and bromides, the gap in r²SCAN with a U was up to 1.5 eV too narrow.", "r²SCAN+U can choose the wrong magnetic order, or give one to a crystal that really has none."], "caution": "Some of these results are doubtful; see the notes after them.", "values": {"neel_temperature_K": null, "mean_field_temperature_K": 124, "curie_weiss_temperature_K": -373, "model_keeps_the_order": true, "magnon_bandwidth_meV": 26, "fastest_magnon_speed_km_per_s": 19, "mean_spins_with_what_they_induce_μB": {"Fe": 5.0}, "chief_couplings": [{"pair": "Fe–Fe", "distance_Å": 6.91, "neighbours": 12, "spins": "67% opposed", "J_meV": -8.0}]}, "structure": {"cell": {"a": 9.775}, "sites": [["K", "8c", 0.25, 0.25, 0.25], ["Cu", "4a", 0, 0, 0], ["Fe", "4b", 0.5, 0.5, 0.5], ["Cl", "24e", 0.2525, 0, 0]], "relaxed_in": "r²SCAN+U (U = 2.5 eV on Fe)", "starting_structure": "a calculated one from the Open Quantum Materials Database"}, "ground_state": {"method": "r²SCAN+U", "program": "dft", "energy_above_hull_meV_per_atom": 45, "magnetic_order": "antiferromagnetic"}, "notes_on_the_results": {"notes": ["They are fitted to E = −Σ J e·e over pairs of unit vectors, so a positive J favours parallel spins. There is 1 coupling, out to 6.9 Å, which takes in those of longer bonds. The fit misses the energies by 1.1 meV per spin, where those energies span 65 meV per spin. So large a misfit could hide weak couplings that matter, so the results are rough.", "All of one atom's couplings add up to: Fe +32.1 meV. In such a sum each counts as positive where it favours this order. In the model, parallel spins lie 64 meV per spin above this order, with the structure held.", "In the model this order is stable against every small turn, so no spiral, canting or other order lies lower.", "In a classical Monte Carlo (UppASD) it orders at 41 K, against 124 K in mean field. In two directions or three the order has next to no stiffness against a slow twist, since its couplings are weak there, or cancel. The Monte Carlo's figure then rests on what little holds the order together, and on the shape of the sample that was simulated, so it isn't given as a value. Whether and where the real crystal orders would also depend on quantum fluctuations and on the anisotropy, which is left out.", "The magnons are from linear spin-wave theory without anisotropy. The long waves' speed in the slowest direction couldn't be settled.", "The remaining notes are on the crystal's structure and ground state.", "Another structure of this formula, one from our own calculations in space group P4/mnc, lies 27 meV per atom below the crystal.", "In its magnetic order, a distortion strains the crystal by up to 1.5% and shifts atoms by up to 0.05 Å, which is averaged out in the structure that is given."]}, "run_times": {"this_property": ["r²SCAN+U single point, 4 runs (20 atoms, spin-polarised): from 29 s (49 k-points) to 48 s (36 k-points) on 4 vCPUs (Intel Xeon), summing to 2.6 min.", "r²SCAN+U single point, 4 runs (40 atoms, spin-polarised): from 22 s (24 k-points) to 46 s (18 k-points) on 16 vCPUs (Intel Xeon), summing to 2.4 min.", "UppASD, classical Heisenberg Monte Carlo temperature scan with the model's ground state and spin waves (2 spins and 12 couplings per cell, supercells of some thousands of spins): 23 s on 16 vCPUs (AMD EPYC).", "Together these used 55 vCPU-minutes."]}}